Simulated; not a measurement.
{"formula": "Li6Ho(BO3)3", "space_group": "P2_1/c", "property": "point defect", "of": {"defect": "O vacancy", "site": ["O", "4e", 0.4104, 0.5525, 0.3238]}, "method": {"name": "HSE06 supercell at one k-point, with the atoms held where r²SCAN left them after a search in PBEsol, and corrected for its size", "program": "VASP 6.6.1, with our DFT code for the band gap and the permittivities, and pydefect 0.10.1 for the correction", "known_error": "Seven anion vacancies' levels were 0.5 eV from measured ones on average."}, "notes": ["The remaining notes are on the crystal's structure and ground state.", "Ho is calculated as trivalent, with its 4f electrons held in the core, so their moment and levels are left out. Its PAW file is pslibrary's, regenerated with an added f projector that was set by agreement with VASP.", "The gap in r²SCAN is usually too narrow, but the 4f levels that are left out, above all Pr's and Tb's, can really lie inside a wide gap, and make the real one narrower still."], "caution": "Some of these results are doubtful; see the notes after them.", "values": {"host_band_gap_eV": 6.59, "stable_charges": [2, 1, 0, -1, -2], "transition_levels": [{"charges": "+2/+1", "above_valence_band_eV": 3.15, "below_conduction_band_eV": 3.44}, {"charges": "+1/0", "above_valence_band_eV": 3.35, "below_conduction_band_eV": 3.24}, {"charges": "0/-1", "above_valence_band_eV": 6.19, "below_conduction_band_eV": 0.4}, {"charges": "-1/-2", "above_valence_band_eV": 6.52, "below_conduction_band_eV": 0.07}]}, "structure": {"cell": {"a": 7.144, "b": 16.285, "c": 6.611, "beta": 105.28}, "sites": [["Li", "4e", 0.0459, 0.03, 0.1705], ["Li", "4e", 0.0609, 0.7049, 0.0457], ["Li", "4e", 0.1936, 0.5347, 0.0557], ["Li", "4e", 0.2154, 0.2058, 0.8657], ["Li", "4e", 0.3643, 0.0531, 0.9166], ["Li", "4e", 0.4291, 0.0037, 0.3236], ["Ho", "4e", 0.4194, 0.6903, 0.8475], ["B", "4e", 0.0599, 0.6155, 0.6892], ["B", "4e", 0.2147, 0.1213, 0.5001], ["B", "4e", 0.4145, 0.6354, 0.3381], ["O", "4e", 0.0363, 0.0884, 0.4141], ["O", "4e", 0.0782, 0.6987, 0.7292], ["O", "4e", 0.1076, 0.0788, 0.9241], ["O", "4e", 0.2237, 0.5685, 0.7711], ["O", "4e", 0.2409, 0.2032, 0.5581], ["O", "4e", 0.3526, 0.6854, 0.1648], ["O", "4e", 0.3818, 0.0744, 0.5401], ["O", "4e", 0.4104, 0.5525, 0.3238], ["O", "4e", 0.491, 0.674, 0.5289]], "relaxed_in": "r²SCAN", "starting_structure": "a measured one from the Crystallography Open Database"}, "ground_state": {"method": "r²SCAN", "program": "our DFT code", "energy_above_hull_meV_per_atom": 2, "magnetic_order_without_4f_moments": "none"}, "notes_on_the_results": {"notes": ["Charges from +2 to −2 were calculated, in a supercell of 228 atoms whose images lie 10.9 Å apart. There, at one mean-value k-point, away from Γ, VASP relaxed eleven defect structures with PBEsol, and then, with r²SCAN, the best at each charge that the defect held. A relaxation stops, often at its first step in the second functional, once it is predicted to gain under 4 meV more in the first or 8 meV in the second, and that gain is counted. One that runs out of steps may have up to 50 meV left. The size correction (after Kumagai and Oba) uses a static permittivity of 6.9 to 9.0 by axis. Of three sites it is on the one that is lowest at a charge of +2, by 0.13 and 0.25 eV in PBEsol. Its other charges were started only there, and on another site its levels may differ. Of the nine sites that O has, only three were calculated.", "VASP then ran HSE06 on five of the defect's structures and on the perfect cell, with the atoms held. Those are the states that were stable in r²SCAN or might become so, and the hybrid hasn't tested any other charge. The valence-band top is the perfect cell's highest level, moved by r²SCAN's step from its k-point to the true top, and the gap of 6.6 eV is HSE06's by our DFT code. The 4f electrons of Ho are held in the core, so any band edge, level or trapping that they would bring is left out.", "As the Fermi level rises through the gap, the defect's charge goes from +2 to +1, then 0, then −1, then −2. (+2/+1) lies 3.15 eV above the valence-band top and 3.44 eV below the conduction-band bottom. (+1/0) lies 3.35 eV above the valence-band top and 3.24 eV below the conduction-band bottom. (0/−1) lies 6.19 eV above the valence-band top and 0.40 eV below the conduction-band bottom. (−1/−2) lies 6.52 eV above the valence-band top and 0.07 eV below the conduction-band bottom.", "Counting from the valence-band top, the study from r²SCAN's energies, in the same gap, has (+2/+1) at 3.02 eV; (+1/0) at 3.38 eV; (0/−1) at 6.12 eV; (−1/−2) at 6.57 eV.", "At a charge of +2, its nearest B (at first 1.35 Å away) moves about 0.25 Å outwards. At a charge of +1, with one unpaired electron and 48% of the atoms' spin on one B, its nearest B (at first 1.35 Å away) moves by under 0.05 Å on average. At a charge of 0, its nearest B (at first 1.35 Å away) moves about 0.15 Å inwards. At a charge of −1, with one unpaired electron and 40% of the atoms' spin on one B, its nearest B (at first 1.35 Å away) moves about 0.25 Å inwards. At a charge of −2, its nearest B (at first 1.35 Å away) moves about 0.05 Å outwards.", "That near the conduction-band bottom, and at so high a charge, (−1/−2) may not lie in the gap at all, given the error of the correction for the cell's size.", "The charge +1 is stable by only 0.10 eV, which is within this method's error, so it may not be stable at all. In the study in r²SCAN, the last electron at a charge of −1 and −2 is bound hardly more deeply, if at all, than one that traps itself in the perfect crystal, which gains 0.85 eV with its self-interaction avoided. So it may belong or pass to the host, and those charges may not be stable. HSE06 often makes so wide a gap too narrow, by a few tenths of an eV or, in the widest, by over 2 eV, so levels may lie further from one edge or both than is given, and one just inside the true gap may be missed."]}, "run_times": {"this_property": ["Our DFT code, r²SCAN single point (76 atoms, 16 k-points): 13 s on 16 vCPUs (AMD EPYC).", "Our DFT code, HSE06 single point (76 atoms, 10 k-points): 3.0 min on 32 vCPUs (AMD EPYC).", "Our DFT code, r²SCAN single point with band energies (76 atoms, 24 k-points, bands at 4 k-points): 19 s on 16 vCPUs (AMD EPYC).", "Our DFT code, r²SCAN DFPT Γ-point phonons, permittivity and Born charges with their ground state (76 atoms, 16 k-points): 1.8 h on 16 vCPUs (AMD EPYC).", "pydefect, finite-size charge corrections, 18 runs: 3 to 5 s each on 4 vCPUs (AMD EPYC), summing to 73 s.", "Its runs, timed or not, include those on the perfect crystal, and the semilocal search for the defect's structures."]}}